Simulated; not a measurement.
{"formula": "La2ZrS5", "space_group": "Pnma", "property": "a calculation that gave no result", "of": "relaxed structure and ground state", "method": {"name": "AM05", "program": "VASP 6.6.1", "in_general": "The crystal is relaxed with density functional theory in VASP, a plane-wave PAW code, using AM05, a GGA functional, with spin. DFT starts from a learned potential's guess (PET-MAD or PET-OMat) where that lies near the starting structure, and from the starting structure too where the guess goes far. A few collinear magnetic orders are tried wherever a moment survives, and the relaxation keeps the starting symmetry unless such an order lowers it. All this is at 0 K, for perfectly ordered crystals, without zero-point energy, spin–orbit coupling, a Hubbard U or long-range dispersion forces. VASP gives the energies, forces and stresses, and our own optimiser moves the atoms and the cell, with the stress corrected for the finite cutoff."}, "notes": ["Its times may leave out other runs that it had begun."], "structure": {"relaxed_in": null, "starting_structure": "a measured one from the Crystallography Open Database", "before_relaxation": {"space_group": "Pnma", "cell": {"a": 11.478, "b": 8.201, "c": 7.38}, "sites": [["La", "8d", 0.1712, 0.0018, 0.0584], ["Zr", "4c", 0.01, 0.25, 0.5709], ["S", "4c", 0.0044, 0.25, 0.9423], ["S", "4c", 0.1931, 0.25, 0.3594], ["S", "4c", 0.2915, 0.25, 0.84], ["S", "8d", 0.0736, 0.5347, 0.6777]]}}, "notes_on_the_results": {"notes": ["The electrons did not reach self-consistency."]}, "run_times": {"this_calculation": ["The learned potential PET-MAD, first guess at the structure, which DFT may not use (32 atoms): 15 s on 4 vCPUs (AMD EPYC).", "VASP, AM05 single point, with its SCF unconverged, 2 runs (32 atoms, 8 k-points, spin-polarised, light settings): 34 to 35 min each on 32 vCPUs (AMD EPYC).", "VASP, check of an input that wasn't run, unfinished: 1 s on 32 vCPUs (AMD EPYC).", "Together these used 37 vCPU-hours."]}}